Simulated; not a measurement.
{"formula": "K2Ce2SnSe6", "space_group": "C2/m", "property": "band gap", "method": {"name": "HSE06, without phonons or spin–orbit coupling, but for the values that name the coupling", "program": "dft", "known_error": "In our three tests on gaps that end in an empty f level, HSE06 without spin–orbit coupling lay 0 to 1.1 eV above the measured optical gap."}, "notes": ["The change that spin–orbit coupling makes to the gap is from HSE06 made self-consistent with it.", "Coordinates of k are in the reciprocal axes of the conventional cell.", "The remaining notes are on the crystal's structure and ground state.", "r²SCAN leaves the 4f electron of trivalent Ce at the Fermi level, which can make an insulator a metal. A partly filled 4f shell has several states in r²SCAN, and a calculation can end in one that is up to 0.1 eV per atom above the lowest."], "caution": "The crystal's structure or ground state is in some doubt; see the notes after the results.", "structure": {"cell": {"a": 7.361, "b": 12.771, "c": 7.887, "beta": 107.21}, "sites": [["K", "4g", 0, 0.1613, 0], ["Ce", "4h", 0, 0.3341, 0.5], ["Sn", "2c", 0, 0, 0.5], ["Se", "4i", 0.2788, 0, 0.2948], ["Se", "8j", 0.2365, 0.173, 0.7037]], "relaxed_in": "r²SCAN+rVV10", "starting_structure": "a calculated one from the Alexandria database"}, "values": {"band_gap_eV": 1.13, "gap_type": "direct", "valence_top_at": "zone-boundary point k = (0, 0, 0.5)", "conduction_bottom_at": "zone-boundary point k = (0, 0, 0.5)", "least_direct_gap_eV": 1.13, "band_gap_with_spin_orbit_eV": 0.98, "least_direct_gap_with_spin_orbit_eV": 0.98}, "ground_state": {"method": "r²SCAN+rVV10", "program": "dft", "energy_above_hull_meV_per_atom": 75, "band_gap_eV": 0.48, "band_gap_with_spin_orbit_eV": 0.41, "magnetic_order": "none"}, "notes_on_the_results": {"notes": ["The remaining notes are on the crystal's structure and ground state.", "Its Ce comes out tetravalent, with no moment, which is doubtful in a compound without N, O, F or Cl: in our tests Ce was trivalent in all 30 such compounds that had a gap and a measured structure, though most of their formulas ask for that. So the real crystal, if it exists, may have moments on Ce, and then a narrower gap or none, whatever the method's usual error."]}, "run_times": {"this_property": ["HSE06 single point with band energies, 2 runs (11 atoms): 48 s (18 k-points, bands at 1 k-point) and 10 min (45 k-points, bands at 5 k-points) on 16 vCPUs.", "HSE06+SOC single point with band energies (11 atoms, 18 k-points, bands at 1 k-point): 9.8 min on 32 vCPUs (Intel Xeon).", "Together these used 8.2 vCPU-hours."]}}